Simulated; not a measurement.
{"formula": "NaBa3Sm3Si6O20", "space_group": "Ama2", "property": "relaxed structure and formation energy", "method": {"name": "r²SCAN", "program": "our DFT code", "known_error": "On compounds of trivalent lanthanides with 4f in the core in our tests, it missed measured volumes by 1.5% and five formation enthalpies by 0.1 eV per atom on average. Its competing phases and elements may have used any of our builds. Put on one zero, their energies agreed within 0.13 meV per atom in nine of ten, but about one magnetic run in fifty ended in another state."}, "notes": ["A learned potential took the relaxation's first steps, and DFT finished it. No distortion of lower symmetry was looked for, except any that an order of spins or orbitals brings, so the crystal may be unstable against one.", "The hull is built from a list of measured and predicted phases of these elements, in the same method. Most of those were relaxed by a learned potential and then loosely by DFT, which in a few left the potential's cell as it was.", "A label such as Ba1 counts that element's sites, in the structure's order.", "Our list of phases has no other structure of this formula, so none was compared.", "Sm is calculated as trivalent, with its 4f electrons held in the core, so their moment and levels are left out. Its PAW file is pslibrary's, regenerated with an added f projector that was set by agreement with VASP.", "Holding 4f in the core leaves false steps in formation energy from one lanthanide to the next. In our tests against measurement, and relative to La₂O₃, the sesquioxides in plain r²SCAN are bound too weakly by 0.4 eV for each Pr, 0.25 for Nd and 0.1 for Sm, and too strongly by up to 0.1 for Tb to Er and 0.2 for Tm. Gd's and Lu's, with 4f in the valence, are 0.15 and 0.2 too weak on that scale. The steps are smaller in alloys. The energy above the hull mostly cancels these steps. A frozen 4f shell overstates the lanthanides' contraction. In our r²SCAN tests against measured cells, insulators' volumes were typically 2% too large with Pr or Nd and 1 to 2% too small with Dy to Tm, against 0.5% too large with Y, La or Lu. Sm's empty 4f level may really lie below the conduction band, and narrow the gap.", "The gap in r²SCAN is usually too narrow, unless a real 4f level lies inside it."], "values": {"formation_energy_eV_per_atom": -3.324, "energy_above_hull_meV_per_atom": 0, "band_gap_eV": 5.3, "gap_is_direct": false, "least_direct_gap_eV": 5.39, "density_g_per_cm3": 4.62, "volume_Å3_per_atom": 14.99, "magnetic_order_without_4f_moments": "none", "dimensions_of_bonding": 3, "is_polar": true, "nearest_neighbours_Å": {"Si–O": 1.58, "Sm–O": 2.29, "Na–O": 2.38, "Ba–O": 2.62}, "neighbours": {"Na": "6 O (4 at 2.38 to 2.43 and 2 at 2.81 Å)", "Ba1": "7 O at 2.65 to 2.85 Å [1 more O at 3.57 Å]", "Ba2": "9 O at 2.62 to 3.34 Å [1 more O at 3.93 Å]", "Sm1": "8 O at 2.31 to 2.63 Å", "Sm2": "7 O at 2.29 to 2.56 Å", "Si1, Si2, Si3 and Si4": "4 O at 1.58 to 1.69 Å [SiO₄ tetrahedron, angles 100 to 117°]", "O1": "2 Si at 1.66 Å (155° apart) and 1 Na at 2.39 Å", "O2": "1 Si at 1.58 Å, 1 Na at 2.38 Å and 2 Ba at 2.80 Å", "O3": "2 Si at 1.65 and 1.69 Å (140° apart) and 2 Ba at 2.99 Å", "O4": "1 Si at 1.61 Å and 3 Ba (1 at 2.65 and 2 at 2.91 Å)", "O5, O6 and O11": "1 Si at 1.62 to 1.63 Å, 1 Sm at 2.29 to 2.47 Å and 2 Ba at 2.62 to 2.90 Å", "O7": "1 Si at 1.61 Å and 2 Sm at 2.31 and 2.34 Å", "O8": "1 Si at 1.61 Å, 2 Sm at 2.35 and 2.63 Å and 1 Na at 2.81 Å", "O9 and O10": "1 Si at 1.62 to 1.64 Å, 2 Sm at 2.45 to 2.56 Å and 1 Ba at 2.73 to 2.80 Å", "O12": "2 Si at 1.64 and 1.65 Å (132° apart), 1 Na at 2.43 Å and 1 Ba at 3.34 Å"}, "shortest_distances_of_other_pairs_Å": {"Si–Si": 3.01, "Sm–Si": 3.04, "Na–Si": 3.11, "Ba–Si": 3.37, "Sm–Sm": 3.86}, "lowest_mixture_of_other_formulas": [{"formula": "BaSiO3", "space_group": "C2/c", "share_of_atoms": 0.455, "formation_energy_eV_per_atom": -3.243, "structure_is_from": "the Materials Project"}, {"formula": "Sm2Si2O7", "space_group": "P2_1/c", "share_of_atoms": 0.333, "formation_energy_eV_per_atom": -3.469, "structure_is_from": "the Materials Project"}, {"formula": "NaSmSiO4", "space_group": "Pnma", "share_of_atoms": 0.212, "formation_energy_eV_per_atom": -3.171, "structure_is_by_analogy": true}], "energy_above_that_mixture_meV_per_atom": -21}, "structure": {"cell": {"a": 14.8, "b": 24.03, "c": 5.562}, "sites": [["Na", "4b", 0.25, 0.1117, -0.0003], ["Ba", "4b", 0.25, 0.4175, 0.0736], ["Ba", "8c", 0.1135, 0.2565, 0.0738], ["Sm", "4a", 0, 0, 0.6516], ["Sm", "8c", 0.0313, 0.3895, 0.6474], ["Si", "4b", 0.25, 0.1888, 0.5505], ["Si", "4b", 0.25, 0.319, 0.6058], ["Si", "8c", 0.0573, 0.1513, 0.608], ["Si", "8c", 0.1404, 0.4994, 0.5842], ["O", "4b", 0.25, 0.0144, 0.0871], ["O", "4b", 0.25, 0.1894, 0.2657], ["O", "4b", 0.25, 0.2507, 0.6795], ["O", "4b", 0.25, 0.3226, 0.3175], ["O", "8c", 0.0022, 0.1729, 0.8411], ["O", "8c", 0.0324, 0.1894, 0.3762], ["O", "8c", 0.0328, 0.0892, 0.5209], ["O", "8c", 0.0852, 0.0535, -0.0033], ["O", "8c", 0.1093, 0.4735, 0.8402], ["O", "8c", 0.1183, 0.4511, 0.3845], ["O", "8c", 0.1624, 0.344, 0.7451], ["O", "8c", 0.1653, 0.1568, 0.6798]], "relaxed_in": "r²SCAN", "before_relaxation": {"source": "a calculated one from the Materials Project", "space_group": "Ama2", "cell": {"a": 14.931, "b": 24.251, "c": 5.624}, "sites": [["Na", "4b", 0.25, 0.1113, 0], ["Ba", "4b", 0.25, 0.4181, 0.0747], ["Ba", "8c", 0.1135, 0.2568, 0.0748], ["Sm", "4a", 0, 0, 0.6486], ["Sm", "8c", 0.0306, 0.3894, 0.6472], ["Si", "4b", 0.25, 0.1899, 0.548], ["Si", "4b", 0.25, 0.3197, 0.6063], ["Si", "8c", 0.0574, 0.1515, 0.6067], ["Si", "8c", 0.1399, 0.4994, 0.5856], ["O", "4b", 0.25, 0.013, 0.0897], ["O", "4b", 0.25, 0.1908, 0.264], ["O", "4b", 0.25, 0.2515, 0.6807], ["O", "4b", 0.25, 0.3232, 0.3186], ["O", "8c", 0.003, 0.1729, 0.841], ["O", "8c", 0.0319, 0.1891, 0.3743], ["O", "8c", 0.0326, 0.0891, 0.522], ["O", "8c", 0.0865, 0.0546, 0.0029], ["O", "8c", 0.1084, 0.4731, 0.8402], ["O", "8c", 0.1168, 0.4518, 0.3836], ["O", "8c", 0.1621, 0.3447, 0.7449], ["O", "8c", 0.1655, 0.1576, 0.6769]]}}, "notes_on_the_results": {"notes": ["Through its 6 O, Na shares edges with 2 Ba and 3 Si, and corners with 4 Sm and 3 Si. Through its 7 O, Ba1 shares edges with 2 Ba, 4 Sm and 1 Si, and corners with 2 Sm and 5 Si. Through its 9 O, Ba2 shares a face with 1 Ba, edges with 1 Na, 3 Ba, 2 Sm and 4 Si, and corners with 1 Sm and 3 Si. Through its 8 O, Sm1 shares edges with 2 Ba, 4 Sm and 2 Si, and corners with 2 Na and 4 Si. Through its 7 O, Sm2 shares edges with 3 Ba, 2 Sm and 2 Si, and corners with 1 Na, 2 Ba and 3 Si. Through its 4 O, each Si shares edges with 0 to 1 Na, 0 to 3 Ba and 0 to 2 Sm, and corners with 0 to 1 Na, 1 to 3 Ba, 0 to 2 Sm and 1 to 3 Si (Si–O–Si 132 to 155°).", "The formation energy is relative to bcc Na, bcc Ba, rhombohedral Sm, diamond Si and O₂ molecules.", "The relaxed crystal is itself among the listed phases, one from the Materials Project, and the Materials Project or the COD lists a sample in its space group.", "No moments survive from a start with parallel spins.", "The band gap is indirect, from a point near k = (0, 0, 0.44) to Γ. The least direct gap lies at Γ. Here k is in the reciprocal axes of the conventional cell."]}, "run_times": {"relaxation_and_ground_state": ["The learned potential PET-OMat, first guess at the structure, which DFT may not use (66 atoms): 18 s on 4 vCPUs (Intel Xeon).", "Our DFT code, r²SCAN single point, 2 runs (66 atoms): 37 s (10 k-points, spin-polarised) and 39 s (40 k-points) on 16 vCPUs (AMD EPYC).", "Our DFT code, r²SCAN relaxation (66 atoms, 10 k-points, 6 steps): 39 s on 16 vCPUs (AMD EPYC).", "Our DFT code, r²SCAN single point with band energies, 2 runs (66 atoms, 10 k-points): 39 s (bands at 21 k-points) and 1.7 min (bands at 55 k-points) on 16 vCPUs (AMD EPYC).", "Together these used 69 vCPU-minutes."]}}